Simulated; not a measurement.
{"formula": "V2Co9Pd", "space_group": "P4/mmm", "property": "electric field gradients and quadrupole couplings", "method": {"name": "r²SCAN", "program": "dft", "known_error": "In our tests on 74 crystals, none a known magnet or with a U, 83 quadrupole couplings lay typically 10% from the measured ones, but small ones can be far off, and in four salts with nearly degenerate d orbitals Fe's Mössbauer splittings were mostly 1.6 to 3 times too large."}, "notes": ["The gradients are for atoms at rest. Vzz is the tensor's principal value of largest size. A coupling is the size of eQVzz/h, for the isotope's tabulated quadrupole moment Q (Stone, IAEA, INDC(NDS)-0833, 2021). A site's number counts its element's sites in the structure's order.", "The gradients are those of the magnetic state, whose order, uneven filling of the orbitals or slight distortion can give a site a gradient or an asymmetry that the structure's symmetry forbids. Where it makes a site's atoms differ, the largest is given. An NQR line leaves out the hyperfine field of that order, which would split it.", "The remaining notes are on the crystal's structure and ground state.", "r²SCAN puts the magnetic metals Cr, Fe and Co too low in energy beside many of their compounds, so one that has been made can seem unstable, most of all where that element is among its competing phases.", "r²SCAN can give a metal moments that are too large, or that the real one lacks, and can choose the wrong order."], "caution": "Some of these results are doubtful; see the notes after them.", "structure": {"cell": {"a": 3.582, "c": 10.648}, "sites": [["V", "2g", 0, 0, 0.3395], ["Co", "1c", 0.5, 0.5, 0], ["Co", "2e", 0, 0.5, 0.5], ["Co", "2h", 0.5, 0.5, 0.3376], ["Co", "4i", 0, 0.5, 0.173], ["Pd", "1a", 0, 0, 0]], "relaxed_in": "r²SCAN", "starting_structure": "a calculated one from the Alexandria database"}, "values": {"sites": {"V": {"Vzz_1e21_V_per_m2": -0.16, "asymmetry": 0.0, "Vzz_axis": "along c", "isotope": "51V", "quadrupole_coupling_size_MHz": 0.197, "highest_NQR_line_MHz": 0.042}, "Co1": {"Vzz_1e21_V_per_m2": null}, "Co2": {"Vzz_1e21_V_per_m2": -1.56, "asymmetry": 0.07, "isotope": "59Co", "quadrupole_coupling_size_MHz": 15.8, "highest_NQR_line_MHz": 3.39}, "Co3": {"Vzz_1e21_V_per_m2": null}, "Co4": {"Vzz_1e21_V_per_m2": null}, "Pd": {"Vzz_1e21_V_per_m2": null}}}, "ground_state": {"method": "r²SCAN", "program": "dft", "energy_above_hull_meV_per_atom": 109, "magnetic_order": "ferrimagnetic"}, "notes_on_the_results": {"notes": ["In 10²¹ V/m², Vzz comes out as −0.24 (asymmetry 0.00) at Co1, −0.98 (asymmetry 0.00) at Co3, −0.18 (asymmetry 0.00) at Co4 and −0.74 (asymmetry 0.00) at Pd. That isn't given as a value, since it changes much with the k-points.", "At V, a coarser mesh of k-points changes the gradient by 19%.", "By Löwdin's projections, V's d orbitals hold 3.95 electrons, and dxy + dx²−y² − (dxz + dyz)/2 − dz² is −0.02, with z along the axis of Vzz. These counts move charge from anions to cations, so they compare only between sites with like neighbours, and to about 0.03 electron. A positive imbalance makes Vzz more positive, but uneven p orbitals, which aren't counted, often outweigh it.", "At Co2, a coarser mesh of k-points may change the gradient by up to a quarter, or by 0.04 × 10²¹ V/m² where it is small."]}, "run_times": {"this_property": ["r²SCAN single point with electric field gradients, 2 runs (12 atoms, spin-polarised): 78 s (726 k-points) and 2.0 min (1,296 k-points) on 16 vCPUs (Intel Xeon).", "r²SCAN single point (12 atoms, 726 k-points, spin-polarised): 93 s on 16 vCPUs (Intel Xeon).", "Together these used 78 vCPU-minutes."]}}